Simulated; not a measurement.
{"formula": "TlCd2F5", "space_group": "Cmcm", "property": "effective masses", "method": {"name": "r²SCAN without spin–orbit coupling or phonons, as the bare bands' conductivity masses, averaged over each edge's carriers at 300 K", "program": "The DFT code and BoltzTraP2 26.3.1", "known_error": "We have no test on bands as narrow as its holes', whose masses depend strongly on the functional, and whose real carriers often hop as small polarons, while in our tests the electrons' masses of 12 semiconductors were 8% off HSE06's."}, "notes": ["A carrier's mass is the harmonic mean over directions.", "The distance to the next band is the least at one k-point, among the states within 0.1 eV of the edge.", "Spin–orbit coupling on its heavy atoms can change the masses markedly.", "Coordinates of k are in the reciprocal axes of the conventional cell.", "The remaining notes are on the crystal's structure and ground state.", "Without spin–orbit coupling, the gap in r²SCAN of a halide of Tl or Pb is typically about 10% too narrow."], "values": {"electron_mass_mₑ": 0.8, "electron_masses_by_direction_mₑ": {"along a": 0.64, "along b": 0.78, "along c": 1.1}, "electron_density_of_states_mass_mₑ": 0.81, "effective_density_of_conduction_states_at_300_K_per_cm3": 1.8e+19, "conduction_bottom_at": "Γ", "distance_to_the_next_conduction_band_eV": 0.33, "hole_mass_mₑ": 3.2, "hole_masses_by_direction_mₑ": {"along a": 1.3, "along c": 8.1, "along b": 23}, "hole_density_of_states_mass_mₑ": 7.7, "effective_density_of_valence_states_at_300_K_per_cm3": 5.4e+20, "valence_top_at": "near k = (0.55, 0.08, 0)", "distance_to_the_next_valence_band_eV": 0.0}, "structure": {"cell": {"a": 4.419, "b": 11.247, "c": 11.186}, "sites": [["Tl", "4c", 0, 0.0677, 0.25], ["Cd", "8f", 0, 0.3569, 0.0612], ["F", "4c", 0, 0.2997, 0.25], ["F", "8f", 0, 0.1748, 0.5276], ["F", "8f", 0, 0.4529, 0.6128]], "relaxed_in": "r²SCAN", "starting_structure": "a calculated one from the Alexandria database"}, "ground_state": {"method": "r²SCAN", "program": "dft", "energy_above_hull_meV_per_atom": 48, "magnetic_order": "none"}, "run_times": {"this_property": ["r²SCAN single point with band energies, 2 runs (16 atoms, 30 k-points): 14 s (bands at 1 k-point) and 34 s (bands at 40 k-points) on 4 vCPUs (Intel Xeon).", "r²SCAN single point with band energies, 5 runs (16 atoms, 30 k-points): from 8 s (bands at 56 k-points) to 27 s (bands at 320 k-points) on 16 vCPUs (Intel Xeon), summing to 1.7 min.", "BoltzTraP2, band interpolation and Boltzmann transport (16 atoms, 4 bands, 542 irreducible k-points): 12 s on 4 vCPUs (AMD EPYC).", "Together these used 31 vCPU-minutes."]}}